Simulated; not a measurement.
{"formula": "Mn2Pd3O8", "space_group": "C2/m", "property": "altermagnetism and spin splitting", "method": {"name": "r²SCAN+U (U = 1.7 eV on Mn)", "program": "dft", "known_error": "Its classing of a given order agreed with a second analysis for all 137 antiferromagnets in our tests, so it is as sure as the calculated order and structure."}, "notes": ["The remaining notes are on the crystal's structure and ground state.", "In our tests on oxides of divalent Mn or Ni, the gap in r²SCAN with a U was mostly too narrow, by up to 1.8 eV.", "r²SCAN+U can choose the wrong magnetic order, or give one to a crystal that really has none."], "structure": {"cell": {"a": 10.185, "b": 5.988, "c": 5.169, "beta": 104.13}, "sites": [["Mn", "4i", 0.2918, 0, 0.8887], ["Pd", "2a", 0, 0, 0], ["Pd", "4h", 0, 0.2523, 0.5], ["O", "4i", 0.1034, 0, 0.3825], ["O", "4i", 0.3948, 0, 0.6021], ["O", "8j", 0.1186, 0.2267, 0.8742]], "relaxed_in": "r²SCAN+U (U = 1.7 eV on Mn)", "starting_structure": "a calculated one from the Alexandria database"}, "values": {"is_altermagnet": false, "largest_spin_moment_within_a_sphere_μB": 4.0}, "ground_state": {"method": "r²SCAN+U", "program": "dft", "energy_above_hull_meV_per_atom": 116, "magnetic_order": "antiferromagnetic"}, "notes_on_the_results": {"notes": ["In the calculated order, spins are opposed in all of the Mn–Mn pairs at 3.39 Å and in all at 4.11 Å. The real crystal's pattern can be another.", "It isn't an altermagnet, since an inversion takes one spin's atoms to the other's, which makes the two spins' bands the same at every k-point. None of the orders that were searched is one."]}}